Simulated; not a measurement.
{"formula": "Ca2Ir5Ga4", "space_group": "Fmmm", "property": "orbital make-up of the electronic states", "method": {"name": "r²SCAN, with Löwdin's projections of the states", "program": "our DFT code", "known_error": "In our tests on 61 crystals, our DFT code and VASP agreed within 0.05 eV on a centre and 1 point on a share nine times in ten, but another choice of orbitals often changes a share by 10 to 60% of itself, and typically moves a centre by 0.1 eV, or by 0.3 for an early metal's d and 0.7 for a metal's p."}, "notes": ["Our DFT code projects the states on free atoms' orbitals, made orthogonal by Löwdin's method, and our own script averages over energy, so counts and shares are approximate.", "A shell's centre is the mean energy of the middle 80% of its filled states, over all its element's atoms, and its marks are the means around their 10% and 90% points. Its count includes its share of the bonds, so a formally empty shell has one too.", "Energies are from the Fermi level, and states are counted down to −12 eV, or −17 for Ga 4s and Ga 4p. A shell may have gaps between its marks, so its centre is a mean and needn't be a level. Weight in a distant band can pull a mark far out, and the centre too.", "Densities of states are of both spins, and are converged to about 5%, except beside narrow peaks and in dips. Those at the Fermi level are averaged over about 0.1 eV, so beside a steep edge they take in its tail.", "The rest of the states lies in shells that aren't named, such as most elements' outer s, or in no orbital, as between the atoms. Most metals' empty p shells aren't projected on, so their neighbours' counts and shares take in part of that weight.", "The empty d shell of Ca is projected on for the shares, and not for the counts.", "The d shell of Ca is wide enough to take in part of the neighbours' states, so its weight at the Fermi level can be too high.", "These states are calculated without spin–orbit coupling, which would split Ir 5d."], "structure": {"cell": {"a": 5.657, "b": 9.612, "c": 14.788}, "sites": [["Ca", "8i", 0, 0, 0.3775], ["Ir", "4a", 0, 0, 0], ["Ir", "8e", 0.25, 0.25, 0], ["Ir", "8f", 0.25, 0.25, 0.25], ["Ga", "16m", 0, 0.1575, 0.131]], "relaxed_in": "r²SCAN", "starting_structure": "a calculated one from the Alexandria database"}, "values": {"filled_shells": {"Ir 5d": {"electrons_per_atom": 8.2, "centre_eV": -2.4, "lower_mark_eV": -4.8, "upper_mark_eV": -0.6}, "Ga 4s": {"electrons_per_atom": 1.2, "centre_eV": -7.02, "lower_mark_eV": -9.2, "upper_mark_eV": -2.5}, "Ga 4p": {"electrons_per_atom": 2.3, "centre_eV": -3.46, "lower_mark_eV": -6.7, "upper_mark_eV": -0.9}}, "states_at_the_fermi_level_per_eV_per_atom": 0.65, "mean_states_per_eV_per_atom_in_ranges_from_the_fermi_level": {"−1.5 to 0 eV": 0.93, "−0.3 to 0 eV": 0.59, "0 to 0.3 eV": 0.47, "0 to 1.5 eV": 0.34}, "shares_at_the_fermi_level_percent": {"Ir 5d": 59, "Ga 4p": 25, "Ca 3d": 6, "Ga 4s": 3, "the rest": 7}, "states_at_the_fermi_level_per_eV_per_atom_of_its_element": {"Ca 3d": 0.21, "Ir 5d": 0.84, "Ga 4s": 0.052, "Ga 4p": 0.44}}, "ground_state": {"method": "r²SCAN", "program": "our DFT code", "energy_above_hull_meV_per_atom": 75, "magnetic_order": "none"}, "notes_on_the_results": {"notes": ["Within 1.5 eV of the Fermi level the density of states, per eV and atom and averaged over about 0.1 eV, is highest (1.20) at the lower end of that range. Within 1.5 eV of the Fermi level it is lowest (0.19) at +0.75 eV."]}, "run_times": {"this_property": ["Our DFT code, r²SCAN single point with density of states, 2 runs (11 atoms, 8×8×8 k-mesh, 14×14×14 k-mesh for the density of states): 37 to 39 s each on 16 vCPUs (AMD EPYC).", "Of these, the runs added for the analysis of the shells (methods run: r²SCAN) used 9.9 vCPU-minutes.", "Of these, the runs added for the analysis of the Fermi level (methods run: r²SCAN) used 10 vCPU-minutes.", "A calculation may also rest on runs that weren't added for it."]}}